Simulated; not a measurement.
{"formula": "TaW", "space_group": "Fd-3m", "property": "dilute substitutional solute", "of": {"solute": "Mn"}, "method": {"name": "r²SCAN supercell, relaxed in a fixed cell and corrected for its strain", "program": "dft", "known_error": "In pure non-magnetic metals, plain r²SCAN missed 22 measured heats of solution by 0.13 eV on average and up to 0.5, 32 changes of volume by 0.6 Å³ and up to 3.8, with transition metals' the worst, and 18 bindings with a vacancy by 0.07 eV and up to 0.2, and all three heats at saturation were 0.3 to 0.7 eV too high; no compound was checked."}, "notes": ["One atom of Mn took the place of one of Ta or W in a supercell of 64 atoms that repeats every 11.2 Å, and the atoms were relaxed in the fixed cell. Each of two unlike sites was calculated.", "No site between the atoms was calculated. Each relaxation kept its starting symmetry, so a lower form with less would have been missed. Zero-point motion and the entropy of vibrations are left out.", "The values leave out spin–orbit coupling."], "structure": {"origin_choice": 2, "cell": {"a": 6.449}, "sites": [["Ta", "8a", 0.125, 0.125, 0.125], ["W", "8b", 0.375, 0.375, 0.375]], "relaxed_in": "r²SCAN", "starting_structure": "an ordered model of a disordered alloy, made by putting other elements into a structure from the Materials Project or the Crystallography Open Database and relaxing it with the learned potential PET-OMat"}, "values": {"replaces": "Ta", "heat_of_solution_from_its_element_eV": 0.49, "chemical_potential_of_the_replaced_atom_for_that_heat_from_its_element_eV": -0.03, "heat_of_solution_at_saturation_eV": 0.72, "change_of_volume_Å3_per_solute_atom": -6.6}, "ground_state": {"method": "r²SCAN", "program": "dft", "energy_above_hull_meV_per_atom": 39, "magnetic_order": "none"}, "notes_on_the_results": {"notes": ["Its heat of solution on Ta is 0.49 eV, counted from antiferromagnetic δ-Mn (space group Im-3m, lower in r²SCAN than its usual form). That is for the growth of the host that favours the solute most, with a chemical potential, counted from the element at 0 K, of −0.03 eV for Ta, in equilibrium with solid Ta₄W₅ (structure by analogy). It would be 0.64 eV on W, in the growth that favours each. At saturation the heat on Ta is 0.72 eV, with chemical potentials, counted from the elements at 0 K, of −0.23 eV for Mn and −0.03 eV for Ta, in equilibrium with solid Ta₄W₅ (structure by analogy) and solid TaMn (structure by analogy). That heat depends on how stable solid Ta₄W₅ and solid TaMn really are, for which only a predicted structure was used. The higher that is, the less dissolves. The host lies 37 meV per atom above its competing phases, which set the chemical potentials. Its own atoms' are on average that much higher, and one element's may be several times that, which would shift the heats.", "Relaxing moves the nearest atoms: 4 Ta by 0.08 Å inwards on average; 10 W by 0.02 Å inwards on average. By the cell's stress and the host's bulk modulus, each atom of Mn would shrink the crystal by 6.6 Å³, or 39% of a mean atom's volume. For the fixed cell's strain, 0.02 eV has been taken off its energy there. The Mn has next to no moment.", "The remaining notes are on the crystal's structure and ground state.", "The crystal lies 39 meV per atom above another structure of this formula, one from OQMD in space group Imma."]}, "run_times": {"this_property": ["Choice of a supercell: 3 s on 16 vCPUs (AMD EPYC).", "r²SCAN single point, 3 runs (4 atoms, 3,456 k-points): 7 to 9 s each on 4 vCPUs (AMD EPYC), summing to 25 s.", "r²SCAN single point, 4 runs (64 atoms): from 68 s (3×3×3 k-mesh, spin-polarised) to 3.3 min (6×6×6 k-mesh, spin-polarised) on 16 vCPUs (AMD EPYC), summing to 7.2 min.", "r²SCAN relaxation in a fixed cell, 7 runs (64 atoms, 3×3×3 k-mesh): from 34 s (3 steps) to 2.8 min (spin-polarised, 6 steps) on 16 vCPUs (AMD EPYC), summing to 9.6 min.", "Together these used 4.5 vCPU-hours.", "Its runs, timed or not, include those on the perfect crystal, but not any shared ones behind its elements' energies and its competing phases."]}}